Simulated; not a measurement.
{"formula": "Ag2CdGeTe3Se", "space_group": "Cm", "property": "electric field gradients and quadrupole couplings", "method": {"name": "r²SCAN+rVV10", "program": "dft", "known_error": "In our tests on 74 crystals, 83 quadrupole couplings of various elements lay typically 10% from the measured ones, and within 25% four times in five, though small ones can be far off."}, "notes": ["The gradients are for atoms at rest. Vzz is the tensor's principal value of largest size. A coupling is the size of eQVzz/h, for the isotope's tabulated quadrupole moment Q (Stone, IAEA, INDC(NDS)-0833, 2021). A site's number counts its element's sites in the structure's order.", "Spin–orbit coupling is left out, which can move the gradients at and beside Te. In our tests it moved some heavy elements' by next to nothing, and Bi's in Bi₂Se₃ by over half.", "The remaining notes are on the crystal's structure and ground state.", "The ground state's two gaps alone don't show whether spin–orbit coupling has inverted the bands.", "r²SCAN+rVV10 puts Cu's and Ag's filled d levels too high, so such a compound's gap is typically 0.6 to 1.1 eV too narrow, and can close.", "With spin–orbit coupling a gap in r²SCAN+rVV10 is usually too narrow, unless the bands are inverted, so it needn't be nearer the real one than the gap without."], "structure": {"cell": {"a": 8.718, "b": 8.846, "c": 7.564, "beta": 124.43}, "sites": [["Ag", "4b", 0, 0.2339, 0], ["Cd", "2a", 0.508, 0, 0.4775], ["Ge", "2a", 0.0188, 0, 0.4804], ["Te", "2a", 0.6547, 0, 0.2225], ["Te", "4b", 0.1227, 0.234, 0.7321], ["Se", "2a", 0.1303, 0, 0.254]], "relaxed_in": "r²SCAN+rVV10", "starting_structure": "a calculated one from the Open Quantum Materials Database"}, "values": {"sites": {"Ag": {"Vzz_1e21_V_per_m2": -3.55, "asymmetry": 0.52}, "Cd": {"Vzz_1e21_V_per_m2": 5.28, "asymmetry": 0.09}, "Ge": {"Vzz_1e21_V_per_m2": -0.71, "asymmetry": 0.35, "Vzz_axis": "along b", "isotope": "73Ge", "quadrupole_coupling_size_MHz": 3.38, "highest_NQR_line_MHz": 0.558}, "Te1": {"Vzz_1e21_V_per_m2": 45.1, "asymmetry": 0.34}, "Te2": {"Vzz_1e21_V_per_m2": 46.7, "asymmetry": 0.49}, "Se": {"Vzz_1e21_V_per_m2": 28.4, "asymmetry": 0.31}}}, "ground_state": {"method": "r²SCAN+rVV10", "program": "dft", "energy_above_hull_meV_per_atom": 27, "magnetic_order": "none"}, "notes_on_the_results": {"notes": ["By Löwdin's projections, Ge's p orbital along the axis of Vzz holds 0.81 electrons, and the two across it 0.77 each on average. These counts move charge from anions to cations, so they compare only between sites with like neighbours, and to about 0.03 electron. So small an imbalance says little about the gradient."]}, "run_times": {"this_property": ["r²SCAN+rVV10 single point with electric field gradients (8 atoms, 180 k-points): 24 s on 4 vCPUs (AMD EPYC).", "r²SCAN+rVV10 single point (8 atoms, 180 k-points): 32 s on 4 vCPUs (AMD EPYC).", "Together these used 3.7 vCPU-minutes."]}}